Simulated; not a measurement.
{"formula": "Ti2RhGe2", "space_group": "C2/m", "property": "plasma frequency and Fermi velocity", "method": {"name": "r²SCAN", "program": "The DFT code and BoltzTraP2 26.3.1", "known_error": "In our tests on 28 metals, its plasma frequencies missed the measured ones by 13% in the median and were mostly too high, most of all in the magnets Fe and FeSn, at 1.7 and 2.6 times the measured."}, "notes": ["BoltzTraP2 interpolated the bands from 2886 irreducible k-points. The sums over the Fermi surface are at 300 K, without spin–orbit coupling. The plasma frequency is Drude's, unscreened. All electrons are taken to have one mean free path λ, which isn't calculated. Correlations that make electrons heavier are left out."], "structure": {"cell": {"a": 9.88, "b": 3.928, "c": 9.137, "beta": 117.36}, "sites": [["Ti", "4i", 0.0009, 0, 0.3266], ["Ti", "4i", 0.177, 0, 0.0983], ["Rh", "4i", 0.2865, 0, 0.6362], ["Ge", "4i", 0.3629, 0, 0.4143], ["Ge", "4i", 0.4615, 0, 0.1165]], "relaxed_in": "r²SCAN", "starting_structure": "a calculated one from the Alexandria database"}, "values": {"plasma_frequency_eV": 2.85, "rms_fermi_velocity_1e5_m_per_s": 2.66, "resistivity_times_mean_free_path_1e-16_ohm_m2": 17.6, "lowest_plasma_frequency_eV": 2.69, "highest_plasma_frequency_eV": 3.12, "resistivity_times_mean_free_path_along_best_axis_1e-16_ohm_m2": 15.0, "resistivity_times_mean_free_path_along_worst_axis_1e-16_ohm_m2": 20.2}, "ground_state": {"method": "r²SCAN", "program": "dft", "energy_above_hull_meV_per_atom": 95, "magnetic_order": "none"}, "notes_on_the_results": {"notes": ["The plasma frequency is 3.12 eV at 6° from the normal to the bc plane, 2.71 at 6° from c and 2.69 along b, with a root mean square of 2.85. On their own k-mesh, these sums have 0.69 states per eV and atom at the Fermi level.", "The resistivity times λ is 15.0 × 10⁻¹⁶ Ω m² at 12° from the normal to the bc plane, 18.5 at 12° from c and 20.2 along b, with a harmonic mean of 17.6."]}, "run_times": {"this_property": ["r²SCAN single point with band energies, 8 runs (10 atoms, 300 k-points): from 10 s (bands at 134 k-points) to 44 s (bands at 1,443 k-points) on 16 vCPUs (Intel Xeon), summing to 4.0 min.", "BoltzTraP2, band interpolation and Boltzmann transport, 4 runs (10 atoms, 7 bands): from 3 s (134 irreducible k-points) to 42 s (2,886 irreducible k-points) on 4 vCPUs (AMD EPYC), summing to 53 s.", "Together these used 67 vCPU-minutes."]}}